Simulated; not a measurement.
{"formula": "AuRu(SO4)2", "space_group": "P-1", "property": "Mössbauer parameters", "of": {"nucleus": "197Au"}, "method": {"name": "r²SCAN", "program": "dft", "known_error": "Those of linear gold(I) were 11 to 38% too small, and those of square-planar gold(III) up to 1.9 mm/s off, most of all where the measured one is near zero. These runs use the DFT code's usual PAW data, as the ground state did."}, "notes": ["The hyperfine field rests on the calculated magnetic order, leaves out its orbital and dipolar parts, which can be as large, and isn't given as a value. It has hardly been tested at this nucleus, and may be several times off.", "Spin–orbit coupling is left out, which can move the gradients at and beside Au. In our tests it moved some heavy elements' by next to nothing, and Bi's in Bi₂Se₃ by over half.", "The gradients are those of the magnetic state, whose order, uneven filling of the orbitals or slight distortion can give a site a gradient or an asymmetry that the structure's symmetry forbids.", "The line was fitted to shifts from −1.47 to +2.45 mm/s, so one outside that range may be further off.", "The remaining notes are on the crystal's structure and ground state.", "The magnetic orders were compared without spin–orbit coupling, which is strong on Ru, and can change which is lowest.", "r²SCAN can choose the wrong magnetic order, or give one to a crystal that really has none."], "caution": "The crystal's structure or ground state is in some doubt; see the notes after the results.", "structure": {"cell": {"a": 4.834, "b": 4.847, "c": 7.838, "alpha": 89.29, "beta": 83.95, "gamma": 65.1}, "sites": [["Au", "1a", 0, 0, 0], ["Ru", "1g", 0, 0.5, 0.5], ["S", "2i", 0.4021, 0.8512, 0.3053], ["O", "2i", 0.2562, 0.748, 0.4498], ["O", "2i", 0.2586, 0.2806, 0.6883], ["O", "2i", 0.287, 0.1898, 0.3173], ["O", "2i", 0.3605, 0.7591, 0.1345]], "relaxed_in": "r²SCAN", "starting_structure": "a calculated one from the Alexandria database"}, "values": {"sites": {"Au": {"isomer_shift_mm_per_s": null, "quadrupole_splitting_mm_per_s": -2.88, "Vzz_1e21_V_per_m2": -26.3, "asymmetry": 0.45, "Vzz_axis": "towards a neighbouring O", "contact_hyperfine_field_T": null}}}, "ground_state": {"method": "r²SCAN", "program": "dft", "energy_above_hull_meV_per_atom": 33, "magnetic_order": "antiferromagnetic"}, "notes_on_the_results": {"notes": ["The parameters are for atoms at rest. Velocities are for the γ ray of 77.3 keV. The splitting has the sign of eQVzz, for the ground level's tabulated quadrupole moment Q of +547 mb (Stone, IAEA, INDC(NDS)-0833, 2021).", "At Au the isomer shift comes out as −1.63 mm/s.", "At Au the calculation gives a contact hyperfine field of zero.", "By Löwdin's projections in the DFT code, Au's d orbitals hold 9.63 electrons, and dxy + dx²−y² − (dxz + dyz)/2 − dz² is +0.35, with z along the axis of Vzz. These counts move charge from anions to cations, so they compare only between sites with like neighbours, and to about 0.03 electron. A positive imbalance makes Vzz more positive, but uneven p orbitals, which aren't counted, often outweigh it.", "The isomer shift is against a source in Pt, from the density at the nucleus by a straight line that is fitted to the measured shifts of 12 sites. It misses those by nearly a fifth of their range, so the shift isn't given as a value.", "The remaining notes are on the crystal's structure and ground state.", "The crystal's relaxation began in space group C2/m with 12 atoms in the primitive cell, and didn't keep that symmetry.", "Without a U, the gap in r²SCAN of a compound with moments on an open d shell can be several times too narrow."]}, "run_times": {"this_property": ["r²SCAN single point with electric field gradients (24 atoms, 120 k-points, spin-polarised): 77 s on 16 vCPUs (Intel Xeon).", "r²SCAN single point (24 atoms, 120 k-points, spin-polarised): 74 s on 16 vCPUs (Intel Xeon).", "Together these used 40 vCPU-minutes."]}}